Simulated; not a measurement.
{"formula": "BaCu(TeO3)2", "space_group": "C2/c", "property": "relaxed structure and formation energy", "method": {"name": "r²SCAN+U (U = 3 eV on Cu)", "program": "dft", "known_error": "On oxides, oxysalts and halides of mono- and divalent Cu in our tests, each left out of the fit of its elements' energies, it missed measured formation enthalpies by 0.02 eV per atom on average. Its competing phases and elements may have used any of our builds. Put on one zero, their energies agreed within 0.13 meV per atom in nine of ten, but about one magnetic run in fifty ended in another state."}, "notes": ["The values with spin–orbit coupling rest on a further run, with no atom moved and the spins started along c. All the others leave it out.", "The hull is built from a list of measured and predicted phases of these elements, in the same method. Most of those were relaxed by a learned potential and then loosely by DFT, which in a few left the potential's cell as it was.", "The energies of the metals with a U, and of O₂, F₂ and Cl₂, each have a shift that is fitted to measured formation enthalpies.", "A label such as O1 counts that element's sites, in the structure's order.", "The formation energy is relative to bcc Ba, Cu's fitted energy, trigonal Te and O₂'s fitted energy.", "Our list of phases has no other structure of this formula, so none was compared.", "Its gap is called direct or indirect in the zone of the magnetic cell, which is twice as large as the crystal's primitive cell and folds its bands.", "In our tests on ten oxides and oxychlorides of divalent Cu, the gap in r²SCAN with a U missed measured ones by 0.4 eV on average, and was from 1.0 too narrow to 0.4 too wide.", "r²SCAN+U can choose the wrong magnetic order, or give one to a crystal that really has none."], "caution": "Some of these results are doubtful; see the notes after them.", "structure": {"cell": {"a": 8.363, "b": 5.309, "c": 16.108, "beta": 90.11}, "sites": [["Ba", "4e", 0, 0.037, 0.25], ["Cu", "4a", 0, 0, 0], ["Te", "8f", 0.1517, 0.4995, 0.415], ["O", "8f", 0.0494, 0.1876, 0.9012], ["O", "8f", 0.0337, 0.2967, 0.0711], ["O", "8f", 0.1883, 0.4379, 0.3041]], "relaxed_in": "r²SCAN+U (U = 3 eV on Cu)", "before_relaxation": {"source": "a calculated one from the Open Quantum Materials Database", "space_group": "C2/c", "cell": {"a": 8.102, "b": 5.351, "c": 15.626, "beta": 90.49}, "sites": [["Ba", "4e", 0, 0.0404, 0.25], ["Cu", "4a", 0, 0, 0], ["Te", "8f", 0.1491, 0.4981, 0.4147], ["O", "8f", 0.0294, 0.1989, 0.9009], ["O", "8f", 0.0439, 0.2884, 0.0751], ["O", "8f", 0.1868, 0.4458, 0.2992]]}}, "values": {"formation_energy_eV_per_atom": -1.61, "energy_above_hull_meV_per_atom": 24, "band_gap_eV": 2.38, "gap_is_direct": true, "least_direct_gap_eV": 2.38, "density_g_per_cm3": 5.13, "volume_Å3_per_atom": 17.88, "magnetic_order": "antiferromagnetic", "kind_of_order_is_decided_in_this_method": true, "net_moment_μB_per_formula_unit": 0.0, "formation_energy_with_spin_orbit_eV_per_atom": -1.6, "band_gap_with_spin_orbit_eV": 2.38, "dimensions_of_bonding": 3, "is_polar": false, "nearest_neighbours_Å": {"Te–O": 1.84, "Cu–O": 1.92, "Ba–O": 2.74}, "neighbours": {"Ba": "8 O (6 at 2.74 to 2.80 and 2 at 3.21 Å) [2 more O at 3.65 Å]", "Cu": "4 O (2 at 1.92 and 2 at 1.97 Å) [CuO₄ square]", "Te": "3 O (1 at 1.84, 1 at 1.88 and 1 at 1.90 Å) [TeO₃ trigonal pyramid]", "O1": "1 Te at 1.88 Å, 1 Cu at 1.92 Å (Te–O–Cu 117°) and 1 Ba at 2.74 Å", "O2": "1 Te at 1.90 Å, 1 Cu at 1.97 Å (Te–O–Cu 114°) and 1 Ba at 3.21 Å", "O3": "1 Te at 1.84 Å and 2 Ba at 2.79 and 2.80 Å"}, "lowest_mixture_of_other_formulas": [{"formula": "BaCuTe2O7", "space_group": "Ama2", "share_of_atoms": 0.77, "formation_energy_eV_per_atom": -1.632, "structure_is_from": "the Materials Project"}, {"formula": "Ba3Te4O11", "space_group": "P-1", "share_of_atoms": 0.18, "formation_energy_eV_per_atom": -2.04, "structure_is_from": "the Materials Project"}, {"formula": "Cu3Te2", "space_group": "P-42_1m", "share_of_atoms": 0.05, "formation_energy_eV_per_atom": -0.192, "structure_is_by_analogy": true}], "energy_above_that_mixture_meV_per_atom": 24}, "notes_on_the_results": {"notes": ["DFT reaches this structure both by itself and after a learned potential has taken the relaxation's first steps. No distortion of lower symmetry was looked for, except any that an order of spins or orbitals brings, so the crystal may be unstable against one.", "Through its 8 O, Ba shares edges with 2 Cu and 2 Te, and corners with 4 Ba and 4 Te. Through its 4 O, Cu shares edges with 2 Ba, and corners with 4 Te. Through its 3 O, Te shares an edge with 1 Ba, and corners with 2 Ba and 2 Cu.", "Occupations of the d shells' natural orbitals, out of 1 for each spin, with U = 3 eV on Cu: Cu, majority 1.00 × 3, 0.99, 0.98 and minority 1.00 × 3, 0.98, 0.37.", "The electrons with a U may settle in several states, and this is the lowest that a search found in this cell."]}, "run_times": {"relaxation_and_ground_state": ["The learned potential PET-MAD, first guess at the structure, which DFT may not use (20 atoms): 18 s on 4 vCPUs (AMD EPYC).", "r²SCAN+U single point, 9 runs (20 atoms): from 13 s (24 k-points, light settings) to 36 s (30 k-points, spin-polarised, light settings) on 4 vCPUs (AMD EPYC), summing to 4.0 min.", "r²SCAN+U single point, 16 runs (spin-polarised): from 10 s (20 atoms, 42 k-points, light settings) to 87 s (80 atoms, 30 k-points) on 16 vCPUs (AMD EPYC), summing to 7.5 min.", "r²SCAN+U search for the lowest filling of the orbitals, 2 runs (20 atoms, 9 k-points, spin-polarised, light settings): 18 to 88 s each on 4 vCPUs (AMD EPYC).", "r²SCAN+U search for the lowest filling of the orbitals (40 atoms, 6 k-points, spin-polarised, light settings): 29 s on 16 vCPUs (AMD EPYC).", "r²SCAN+U relaxation, 2 runs (20 atoms, 24 k-points, spin-polarised, 7 steps): 20 to 22 s each on 16 vCPUs (AMD EPYC).", "r²SCAN+U single point with band energies, 3 runs (40 atoms, spin-polarised): from 34 s (8 k-points, bands at 12 k-points) to 2.5 min (60 k-points, bands at 61 k-points) on 16 vCPUs (AMD EPYC), summing to 4.3 min.", "r²SCAN+U+SOC single point with band energies (40 atoms, 8 k-points, bands at 12 k-points): 9.4 min on 16 vCPUs (AMD EPYC).", "Together these used 6.3 vCPU-hours."]}}